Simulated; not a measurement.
{"formula": "BaNbV2O8", "space_group": "P-3m1", "property": "plasma frequency and Fermi velocity", "method": {"name": "r²SCAN+U (U = 1 eV on V)", "program": "The DFT code and BoltzTraP2 26.3.1", "known_error": "In our tests on 28 metals, its plasma frequencies missed the measured ones by 13% in the median and were mostly too high, most of all in the magnets Fe and FeSn, at 1.7 and 2.6 times the measured."}, "notes": ["BoltzTraP2 interpolated the bands from 375 irreducible k-points. The sums over the Fermi surface are at 300 K, without spin–orbit coupling. The plasma frequency is Drude's, unscreened. All electrons are taken to have one mean free path λ, which isn't calculated. Correlations that make electrons heavier are left out.", "These figures depend on the U, and this method can leave a real Mott insulator metallic.", "These are the figures of the magnetic order that is given, and can change much with that order.", "The remaining notes are on the crystal's structure and ground state.", "r²SCAN+U can choose the wrong magnetic order, or give one to a crystal that really has none."], "caution": "The crystal's structure or ground state is in some doubt; see the notes after the results.", "structure": {"cell": {"a": 5.579, "c": 7.213}, "sites": [["Ba", "1a", 0, 0, 0], ["Nb", "1b", 0, 0, 0.5], ["V", "2d", "1/3", "2/3", 0.2515], ["O", "2d", "1/3", "2/3", 0.0228], ["O", "6i", 0.1621, 0.8379, 0.3308]], "relaxed_in": "r²SCAN+U (U = 1 eV on V)", "starting_structure": "a calculated one from the Alexandria database"}, "values": {"plasma_frequency_eV": 1.44, "rms_fermi_velocity_1e5_m_per_s": 2.94, "resistivity_times_mean_free_path_1e-16_ohm_m2": 71.7, "lowest_plasma_frequency_eV": 0.27, "highest_plasma_frequency_eV": 1.76, "resistivity_times_mean_free_path_along_best_axis_1e-16_ohm_m2": 48.3, "resistivity_times_mean_free_path_along_worst_axis_1e-16_ohm_m2": null, "spin_polarisation_of_current_percent": 100}, "ground_state": {"method": "r²SCAN+U", "program": "dft", "energy_above_hull_meV_per_atom": 64, "magnetic_order": "ferromagnetic", "kind_of_order_is_decided_in_this_method": false}, "notes_on_the_results": {"notes": ["The plasma frequency is 1.76 eV in the ab plane and 0.27 along c, with a root mean square of 1.44.", "The resistivity times λ is 48.3 × 10⁻¹⁶ Ω m² in the ab plane and 2200 along c, with a harmonic mean of 71.7. A product of over 999 isn't given as a value, since it is only rough, and the k-mesh's noise can make it far too low.", "The mean plasma frequency is 1.44 eV for the majority spin and 0.00 eV for the minority spin, which add in squares. In these sums the two spins have 0.15 and 0.00 states per eV and atom. With one relaxation time, the current's spin polarisation is 100%, in favour of the majority spin.", "The remaining notes are on the crystal's structure and ground state.", "The magnetic order is undecided, since the lowest states are too close to rank with confidence.", "The Nb and V ions lie on a symmetry axis and, by a rough count from the net moment, may have their d level partly filled, and no run started from a Jahn–Teller distortion that alternates from ion to ion. So r²SCAN+U could have missed a gap that needs such a distortion, or an order of the orbitals or charges.", "The ground state's Fermi level lies about 0.6 eV above a gap of about 2.5 eV, with 1 electron between them for every 12 atoms.", "The crystal comes out as a metal with its U, which suits insulators: a U favours moments, and an order of charges or orbitals that would open a gap can be missed."]}, "run_times": {"this_property": ["r²SCAN+U single point with band energies, 5 runs (12 atoms, 486 k-points, spin-polarised): from 12 s (bands at 131 k-points) to 45 s (bands at 320 k-points) on 16 vCPUs, summing to 2.2 min.", "BoltzTraP2, band interpolation and Boltzmann transport, 3 runs (12 atoms, 5 bands): from 3 s (60 irreducible k-points) to 5 s (375 irreducible k-points) on 4 vCPUs (AMD EPYC), summing to 12 s.", "Together these used 35 vCPU-minutes."]}}